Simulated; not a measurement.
{"formula": "Ca6Sn2NSe", "space_group": "Fm-3m", "property": "plasma frequency and Fermi velocity", "method": {"name": "r²SCAN+rVV10", "program": "The DFT code and BoltzTraP2 26.3.1", "known_error": "In our tests on 28 metals, its plasma frequencies missed the measured ones by 13% in the median and were mostly too high, most of all in the magnets Fe and FeSn, at 1.7 and 2.6 times the measured."}, "notes": ["BoltzTraP2 interpolated the bands from 84 irreducible k-points. The sums over the Fermi surface are at 300 K, without spin–orbit coupling. The plasma frequency is Drude's, unscreened. All electrons are taken to have one mean free path λ, which isn't calculated. Correlations that make electrons heavier are left out."], "structure": {"cell": {"a": 10.256}, "sites": [["Ca", "24e", 0.2312, 0, 0], ["Sn", "8c", 0.25, 0.25, 0.25], ["N", "4a", 0, 0, 0], ["Se", "4b", 0.5, 0.5, 0.5]], "relaxed_in": "r²SCAN+rVV10", "starting_structure": "a calculated one from the Alexandria database"}, "values": {"plasma_frequency_eV": 2.57, "rms_fermi_velocity_1e5_m_per_s": 3.32, "resistivity_times_mean_free_path_1e-16_ohm_m2": 29.9}, "ground_state": {"method": "r²SCAN+rVV10", "program": "dft", "energy_above_hull_meV_per_atom": 76, "magnetic_order": "none"}, "notes_on_the_results": {"notes": ["On their own k-mesh, these sums have 0.62 states per eV and atom at the Fermi level."]}, "run_times": {"this_property": ["r²SCAN+rVV10 single point with band energies, 2 runs (10 atoms, 6×6×6 k-mesh): 13 s (bands at 20 k-points) and 16 s (bands at 35 k-points) on 4 vCPUs (AMD EPYC).", "r²SCAN+rVV10 single point with band energies, 3 runs (10 atoms, 6×6×6 k-mesh): from 10 s (bands at 84 k-points) to 14 s (bands at 320 k-points) on 16 vCPUs (AMD EPYC), summing to 36 s.", "BoltzTraP2, band interpolation and Boltzmann transport, 3 runs (10 atoms, 3 bands): from 3 s (20 irreducible k-points) to 3 s (84 irreducible k-points) on 4 vCPUs, summing to 9 s.", "Together these used 12 vCPU-minutes."]}}